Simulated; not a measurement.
{"formula": "Mg2NiIr", "space_group": "P4/mmm", "property": "Bader charges", "method": {"name": "r²SCAN, with Bader's analysis of the density", "program": "our DFT code", "known_error": "In our tests on over 100 crystals, our DFT code's and VASP's mean charges of an element differed by 0.01 e in the median, and by about 0.3 e at most, in perchlorates, where our DFT code's match a calculation with all the electrons."}, "notes": ["A Bader charge is not an oxidation state: in a salt it's usually smaller, and in an alloy it also counts how the atoms share the space.", "Our own script averages the atoms' charges, and gives any maximum of the density on a bond between two like atoms of a non-metal or metalloid to those atoms.", "Electrons between the atoms, as in an electride, count as an atom's unless the density has a maximum there.", "The values leave out spin–orbit coupling."], "caution": "The crystal's structure or ground state is in some doubt; see the notes after the results.", "structure": {"cell": {"a": 4.263, "c": 3.141}, "sites": [["Mg", "2e", 0, 0.5, 0.5], ["Ni", "1a", 0, 0, 0], ["Ir", "1c", 0.5, 0.5, 0]], "relaxed_in": "r²SCAN", "starting_structure": "a calculated one from the Alexandria database"}, "values": {"mean_charges_e": {"Mg": 1.59, "Ni": -0.97, "Ir": -2.22}, "mean_basin_volumes_Å3": {"Mg": 5.0, "Ni": 19.1, "Ir": 28.0}}, "ground_state": {"method": "r²SCAN", "program": "our DFT code", "energy_above_hull_meV_per_atom": 67, "magnetic_order": "antiferromagnetic", "kind_of_order_is_decided_in_this_method": false}, "notes_on_the_results": {"notes": ["The remaining notes are on the crystal's structure and ground state.", "The magnetic order is undecided, since the lowest states are too close to rank with confidence. DFT often gives a metal weak moments that the real one lacks, so this one's may not be real."]}, "run_times": {"this_property": ["Our DFT code, r²SCAN single point with Bader charges (16 atoms, 896 k-points, spin-polarised): 3.9 min on 16 vCPUs (Intel Xeon)."]}}